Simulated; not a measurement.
{"formula": "Sc10In3Te3", "space_group": "P-62m", "property": "plasma frequency and Fermi velocity", "method": {"name": "r²SCAN", "program": "The DFT code and BoltzTraP2 26.3.1", "known_error": "In our tests on 28 metals, its plasma frequencies missed the measured ones by 13% in the median and were mostly too high, most of all in the magnets Fe and FeSn, at 1.7 and 2.6 times the measured."}, "notes": ["BoltzTraP2 interpolated the bands from 72 irreducible k-points. The sums over the Fermi surface are at 300 K, without spin–orbit coupling. The plasma frequency is Drude's, unscreened. All electrons are taken to have one mean free path λ, which isn't calculated. Correlations that make electrons heavier are left out.", "These are the figures of the magnetic order that is given, and can change much with that order."], "caution": "The crystal's structure or ground state is in some doubt; see the notes after the results.", "structure": {"cell": {"a": 8.456, "c": 5.984}, "sites": [["Sc", "3f", 0.2368, 0, 0], ["Sc", "3g", 0.76, 0, 0.5], ["Sc", "4h", "1/3", "2/3", 0.2488], ["In", "3f", 0.6097, 0, 0], ["Te", "3g", 0.389, 0, 0.5]], "relaxed_in": "r²SCAN", "starting_structure": "a calculated one from the Alexandria database"}, "values": {"plasma_frequency_eV": 1.46, "rms_fermi_velocity_1e5_m_per_s": 2.02, "resistivity_times_mean_free_path_1e-16_ohm_m2": 51.1, "lowest_plasma_frequency_eV": 1.25, "highest_plasma_frequency_eV": 1.8, "resistivity_times_mean_free_path_along_best_axis_1e-16_ohm_m2": 34.6, "resistivity_times_mean_free_path_along_worst_axis_1e-16_ohm_m2": 67.1}, "ground_state": {"method": "r²SCAN", "program": "dft", "energy_above_hull_meV_per_atom": 35, "magnetic_order": "antiferromagnetic"}, "notes_on_the_results": {"notes": ["The plasma frequency is 1.25 eV in the ab plane and 1.80 along c, with a root mean square of 1.46.", "The resistivity times λ is 67.1 × 10⁻¹⁶ Ω m² in the ab plane and 34.6 along c, with a harmonic mean of 51.1.", "The remaining notes are on the crystal's structure and ground state.", "DFT often gives a metal weak moments that the real one lacks, so this one's may not be real."]}, "run_times": {"this_property": ["r²SCAN single point with band energies, 3 runs (16 atoms, 324 k-points, spin-polarised): from 54 s (bands at 40 k-points) to 2.3 min (bands at 320 k-points) on 16 vCPUs (AMD EPYC), summing to 4.1 min.", "BoltzTraP2, band interpolation and Boltzmann transport, 2 runs (16 atoms, 18 bands): 4 s (40 irreducible k-points) and 4 s (72 irreducible k-points) on 4 vCPUs (Intel Xeon).", "Together these used 67 vCPU-minutes."]}}